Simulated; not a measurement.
{"material": "amorphous Ta₅₈Pb₃₁Ge₁₁ oxide", "family": "optical oxide films and glasses", "design": {"base": "Ta", "second": "Ge", "second_percent": 11, "third": "Pb", "third_percent": 31, "fourth": null, "fourth_percent": 0}, "nominal_atomic_percent": {"Ge": 3.69, "O": 66.44, "Pb": 10.4, "Ta": 19.46}, "method": "The learned potential PET-MAD-S 1.6 cooled 6 melts of about 103 atoms (starting temperature 4300 to 4500 K) at 95 to 99 K/ps, with its pressure corrected to DFT's, to 45% of their starting temperature, and then to 300 K in a few ps. r²SCAN+rVV10 then relaxed each glass's atoms and volume at 0 K. Springs kept the hot anions from pairing. So fast a quench leaves more disorder than a real glass has, and the composition may really crystallise or unmix. VASP then calculated the cells in r²SCAN+rVV10 at one k-point, without spin. A cell counts as relaxed if no force is over 0.15 eV/Å. A learned potential proposes how the ions follow a strain or a field, and directions in which it slides are pinned. That can leave one cell's modulus a fifth too high. The moduli are Voigt's averages, an upper bound. Neighbours are counted within 1.32 times the cation's usual distance to its three nearest anions, and their means are over the cations. The mean bond length averages each kind of bond's median. The formation energy is from the elements' crystals and molecules, whose runs had their own cutoff and k-meshes, with no correction. The electrons' responses are plain r²SCAN's. The spectrum is of independent electrons on a finer mesh, with the empty bands raised by HSE06's shift. Tauc's line is fitted where α is 30,000 to 200,000 per cm, and no gap is given where it ends well below the cells' lowest transitions. The index is at 633 nm, from ε∞ in a finite field, with that spectrum's dispersion.", "check_against_measurements": {"summary": "Against measurements on dense films and bulk glasses of oxides and oxynitrides, this method's mean error, and its root-mean-square error in a change, were: density 1% low and 5% (45 cases); Young's modulus 18% low and 21% (29 cases); index 1% high and 3% (34 cases); dielectric constant κ 3% low and 37% (76 cases); Tauc gap 13% low and 23% (31 cases, and 1 with no value). Over amorphous materials of all sorts, they were 1% high and 2% for 50 bond lengths, and 1% high and 13% for 53 coordination numbers. No formation energy or thermal conductivity was compared.", "properties": {"density": {"bar": "met", "least_change_taken_as_resolved": "12%"}, "Young's modulus": {"bar": "missed, with an error in a change of 21% (23% among films), against a bar of 11% and 64% for predicting no change", "least_change_taken_as_resolved": "26%"}, "refractive index": {"bar": "missed, with an error in a change of 4.1% among films, against a bar of 3.5% and 19% for predicting no change", "least_change_taken_as_resolved": "7%"}, "dielectric constant κ": {"bar": "missed, with an error in a change of 37% (45% among films), against a bar of 15% and 90% for predicting no change", "least_change_taken_as_resolved": "57%"}, "Tauc gap": {"bar": "missed, with an error in a change of 23%, against a bar of 9% and 39% for predicting no change", "least_change_taken_as_resolved": "26%"}, "mean bond length": {"bar": "missed, with an error in a change of 2.7% among films, against a bar of 2% and 22% for predicting no change", "least_change_taken_as_resolved": "4%"}, "mean coordination number": {"bar": "missed, with an error in a change of 13% (15% among films), against a bar of 10% and 69% for predicting no change", "least_change_taken_as_resolved": "17%"}}}, "density_g_per_cm3": {"mean": 7.424, "standard_error": 0.109, "cells": 6}, "youngs_modulus_gpa": {"mean": 57.394, "standard_error": 4.857, "cells": 6}, "refractive_index": {"mean": 2.103, "standard_error": 0.025, "cells": 4}, "static_dielectric_constant": {"mean": 16.82, "standard_error": 0.943, "cells": 4}, "tauc_gap_ev": {"mean": 4.266, "standard_error": 0.072, "cells": 4}, "mean_coordination": {"mean": 5.478, "standard_error": 0.102, "cells": 6}, "mean_bond_length_angstrom": {"mean": 2.119, "standard_error": 0.008, "cells": 6}, "formation_energy_ev_per_atom": {"mean": -2.552, "standard_error": 0.01, "cells": 6}, "reuss_lower_bound_on_youngs_modulus_gpa": 49.152, "neighbours": {"Ge": {"O": {"number": 4.261, "median_distance_angstrom": 1.77}}, "O": {"Ge": {"number": 0.239, "median_distance_angstrom": 1.77}, "Pb": {"number": 0.873, "median_distance_angstrom": 2.506}, "Ta": {"number": 1.654, "median_distance_angstrom": 1.965}}, "Pb": {"O": {"number": 5.594, "median_distance_angstrom": 2.506}}, "Ta": {"O": {"number": 5.65, "median_distance_angstrom": 1.965}}}, "spectrum": {"note": "Near and below the gap it includes the defect states that so fast a quench leaves.", "photon_energy_ev": [3.3, 3.8, 4.3, 4.8, 5.3, 5.8, 6.3, 6.8, 7.3], "epsilon_2": [0.0, 0.0, 0.04, 0.526, 1.814, 3.761, 5.258, 5.886, 5.707]}, "notes_on_the_results": {"remarks": ["HSE06's highest filled and lowest empty levels at Γ, which may be a defect's, lie 4.47, 4.33, 4.29, 3.96 eV apart in the cells. It puts the six levels on each side of the gap 0.86 eV further apart, on average, than r²SCAN does.", "Tauc's line is fitted to the cells' mean r²SCAN spectrum of independent electrons, raised by that much, where α is 30,000 to 200,000 cm⁻¹. α first reaches 10,000 cm⁻¹ at 4.45 eV and 100,000 cm⁻¹ at 5.05 eV.", "The cells' own indices are 2.083, 2.083, 2.175, 2.069, and those cells' mean density is 7.509 g/cm³."]}, "run_times": ["melt and quench on the learned potential PET-MAD-S 1.6 (with VASP's single points, to correct its pressure), 6 runs (101 to 104 atoms): 8,471 to 11,516 s each on 4 vCPUs (AMD EPYC).", "r²SCAN+rVV10 relaxation in VASP, 6 runs (101 to 104 atoms): 1,414 to 4,943 s each on 16 vCPUs (AMD EPYC, Intel Xeon).", "r²SCAN response to a field in VASP, 4 runs (101 to 104 atoms): 1,545 to 4,939 s each on 16 vCPUs (AMD EPYC, Intel Xeon).", "r²SCAN response to a field in VASP (again, by damped steps, as the Born charges had missed their sum rule), 4 runs (101 to 104 atoms): 2,943 to 10,040 s each on 16 vCPUs (AMD EPYC, Intel Xeon).", "r²SCAN+rVV10 force constants in VASP, 4 runs (101 to 104 atoms): 984 to 2,334 s each on 16 vCPUs (AMD EPYC, Intel Xeon).", "r²SCAN+rVV10 elastic constants in VASP, 6 runs (101 to 104 atoms): 1,687 to 3,478 s each on 16 vCPUs (AMD EPYC, Intel Xeon).", "HSE06 levels in VASP, 4 runs (101 to 104 atoms): 395 to 584 s each on 16 vCPUs (AMD EPYC).", "r²SCAN optical spectrum in VASP, 4 runs (101 to 104 atoms): 680 to 1,572 s each on 16 vCPUs (AMD EPYC, Intel Xeon)."]}